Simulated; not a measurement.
{"material": "MgS₀.₇₅Te₀.₂₅/InP on InP(110)", "family": "junctions between semiconductors of different families", "design": {"substrate": "InP", "face": "110", "first": "MgS0.75Te0.25", "second": "InP"}, "junction": "MgS₀.₇₅Te₀.₂₅/InP on InP(110)", "substrate": "InP", "face": "110", "method": "VASP. Each layer is strained to the substrate's lattice and relaxed in r²SCAN+rVV10. Its band edges are HSE06's, plus the shift that spin–orbit coupling gives the valence edge in r²SCAN. A superlattice of the two, relaxed in r²SCAN, lines them up. An alloy's conduction edge is the centre of its lowest unfolded valley. Its valence edge comes from the centre of its cell's three top levels, split again by the standard three-band formula, with its parents' calculated splitting under this strain and the cell's own strength of spin–orbit coupling.", "check_against_measurements": {"summary": "Against 14 measured junctions between families, the barrier for holes missed by 0.38 eV on average and by up to 0.75. Ten have germanium or its tin alloy as one side, six of them from one laboratory, and all ten steps came out too large in size. Only two join a III–V to a II–VI, and both came out about 0.2 eV too small. The other two, with silicon and copper chloride, came out 0.6 eV too small, and silicon-rich layers were left out of these rules after that was seen. Ten were measured on (001), where the offset depends on the interface's make-up, and all were calculated on (110). Barriers for electrons missed by 0.34 on average, their changes were no better than predicting none, and the gaps weren't scored.", "properties": {"barrier for holes": {"bar": "missed, with values 0.38 eV off on average against a bar of 0.34, though its error in a change is 0.17 where predicting no change has 0.49", "least_change_taken_as_resolved": "0.65 eV"}}, "failed": {"barrier for electrons": "an error in a change of 0.34 eV, against a bar of 0.17 and 0.33 for predicting no change"}}, "limits": "The atoms are at rest and the interfaces abrupt. Each layer is taken as coherent and uniform, whether or not it could be grown so. This method's gaps are mostly too small, by up to about 0.3 eV in cubic III–V compounds, 0.5 in cubic II–VI ones and 0.9 in ZnO, so it can close a narrow gap that is really open. Real interfaces between families mix and dope each other, which is left out. Against the centre of the top levels in cells of 256 atoms, in r²SCAN without spin–orbit coupling, an alloy's valence edge was mostly within 0.04 eV, but up to 0.12 too low in alloys of very unlike anions, whose highest, partly localised level lay up to 0.18 above it. The small cell also mixes the valleys, so the conduction edge can lie 0.3 eV above the cell's lowest level, and is then uncertain by about 0.1.", "definition": "A barrier is the step in energy that a carrier meets in passing from the first layer into the second, as the mean of the superlattice's two interfaces. For electrons it is the second layer's conduction edge less the first's, and for holes the first layer's valence edge less the second's.", "barriers_eV": {"HSE06": {"electrons": -0.794, "holes": -0.954}, "HSE06 with spin–orbit coupling": {"electrons": -0.794, "holes": -0.848}}, "alignment_as_calculated": "of type I, with both carriers in the second layer", "first_layer": {"material": "MgS0.75Te0.25", "cell": "one special quasirandom structure of 32 atoms", "unstrained_a_by_Vegards_law_A": 5.848, "mean_strain_in_plane_percent": 0.63, "strain_along_growth_axis_percent": -0.55, "mean_tensile_stress_in_plane_GPa": 0.8, "mean_bond_lengths_A": {"Mg–S": 2.48, "Mg–Te": 2.738}, "band_gap_eV": {"HSE06": 3.16, "HSE06 with spin–orbit coupling": 3.026}, "HSE06_valleys_above_conduction_edge_eV": {"Γ": [0.0], "X": [0.45, 0.45, 0.42], "Δ": [0.63, 0.64, 0.61], "L": [1.52, 1.51, 1.55, 1.55]}, "splitting_of_top_two_valence_bands_from_its_parents_under_this_strain_eV": 0.041, "small_cells_own_highest_level_above_the_valence_edge_eV": 0.31, "structure_before_relaxing": {"cell_A": [[8.323, 0.0, 0.0], [0.0, 11.77, 0.0], [0.0, 0.0, 8.239]], "symbols": ["Mg", "S", "Mg", "S", "Mg", "S", "Mg", "S", "Mg", "S", "Mg", "S", "Mg", "Te", "Mg", "S", "Mg", "S", "Mg", "S", "Mg", "Te", "Mg", "Te", "Mg", "S", "Mg", "S", "Mg", "Te", "Mg", "S"], "positions_A": [[0.0, 0.0, 1.03], [0.0, 1.471, 3.09], [2.081, 2.942, 3.09], [2.081, 4.414, 1.03], [0.0, 0.0, 5.149], [0.0, 1.471, 7.209], [2.081, 2.942, 7.209], [2.081, 4.414, 5.149], [0.0, 5.885, 1.03], [0.0, 7.356, 3.09], [2.081, 8.828, 3.09], [2.081, 10.299, 1.03], [0.0, 5.885, 5.149], [0.0, 7.356, 7.209], [2.081, 8.828, 7.209], [2.081, 10.299, 5.149], [4.161, 0.0, 1.03], [4.161, 1.471, 3.09], [6.242, 2.942, 3.09], [6.242, 4.414, 1.03], [4.161, 0.0, 5.149], [4.161, 1.471, 7.209], [6.242, 2.942, 7.209], [6.242, 4.414, 5.149], [4.161, 5.885, 1.03], [4.161, 7.356, 3.09], [6.242, 8.828, 3.09], [6.242, 10.299, 1.03], [4.161, 5.885, 5.149], [4.161, 7.356, 7.209], [6.242, 8.828, 7.209], [6.242, 10.299, 5.149]]}, "structure_after_relaxing": {"cell_A": [[8.323, 0.0, 0.0], [0.0, 11.77, 0.0], [0.0, 0.0, 8.225]], "symbols": ["Mg", "S", "Mg", "S", "Mg", "S", "Mg", "S", "Mg", "S", "Mg", "S", "Mg", "Te", "Mg", "S", "Mg", "S", "Mg", "S", "Mg", "Te", "Mg", "Te", "Mg", "S", "Mg", "S", "Mg", "Te", "Mg", "S"], "positions_A": [[0.016, -0.007, 1.067], [0.029, 1.435, 3.054], [2.081, 2.832, 3.083], [2.059, 4.361, 1.123], [0.0, 0.033, 5.088], [0.05, 1.404, 7.219], [1.908, 3.09, 7.2], [2.06, 4.358, 5.055], [0.001, 5.749, 1.253], [0.023, 7.415, 3.06], [2.06, 8.82, 3.038], [2.05, 10.37, 1.127], [0.174, 5.924, 4.977], [0.024, 7.411, 7.265], [2.079, 9.209, 7.197], [2.042, 10.359, 5.016], [4.156, -0.143, 1.202], [4.135, 1.426, 3.059], [6.242, 2.708, 2.919], [6.265, 4.359, 1.105], [4.162, -0.133, 4.942], [4.113, 1.421, 7.2], [6.417, 2.886, 7.367], [6.259, 4.372, 5.076], [4.16, 5.739, 1.198], [4.129, 7.41, 3.042], [6.249, 8.775, 3.085], [6.277, 10.356, 1.138], [3.985, 5.902, 4.972], [4.14, 7.424, 7.238], [6.244, 9.161, 7.196], [6.28, 10.355, 5.032]]}}, "second_layer": {"material": "InP", "cell": "four atoms", "unstrained_a_by_Vegards_law_A": 5.885, "mean_strain_in_plane_percent": 0.0, "strain_along_growth_axis_percent": -0.0, "mean_tensile_stress_in_plane_GPa": -0.0, "mean_bond_lengths_A": {"In–P": 2.548}, "band_gap_eV": {"HSE06": 1.411, "HSE06 with spin–orbit coupling": 1.384}, "HSE06_valleys_above_conduction_edge_eV": {"Γ": [0.0], "L": [0.81, 0.81, 0.81, 0.81], "X": [0.97, 0.97, 0.97], "Δ": [1.04, 1.04, 1.04]}, "r2SCAN_splitting_of_top_two_valence_bands_eV": 0.0, "structure_before_relaxing": {"cell_A": [[4.161, 0.0, 0.0], [0.0, 5.885, 0.0], [0.0, 0.0, 4.161]], "symbols": ["In", "P", "In", "P"], "positions_A": [[0.0, 0.0, 1.04], [0.0, 1.471, 3.121], [2.081, 2.942, 3.121], [2.081, 4.414, 1.04]]}, "structure_after_relaxing": {"cell_A": [[4.161, 0.0, 0.0], [0.0, 5.885, 0.0], [0.0, 0.0, 4.161]], "symbols": ["In", "P", "In", "P"], "positions_A": [[0.0, 0.0, 1.04], [0.0, 1.471, 3.121], [2.081, 2.942, 3.121], [2.081, 4.414, 1.04]]}}, "superlattice_before_relaxing": {"cell_A": [[8.323, 0.0, 0.0], [0.0, 11.77, 0.0], [0.0, 0.0, 33.094]], "symbols": ["Mg", "S", "Mg", "S", "Mg", "S", "Mg", "S", "Mg", "S", "Mg", "S", "Mg", "Te", "Mg", "S", "Mg", "S", "Mg", "S", "Mg", "Te", "Mg", "Te", "Mg", "S", "Mg", "S", "Mg", "Te", "Mg", "S", "Mg", "S", "Mg", "S", "Mg", "S", "Mg", "S", "Mg", "S", "Mg", "S", "Mg", "Te", "Mg", "S", "Mg", "S", "Mg", "S", "Mg", "Te", "Mg", "Te", "Mg", "S", "Mg", "S", "Mg", "Te", "Mg", "S", "In", "P", "In", "P", "In", "P", "In", "P", "In", "P", "In", "P", "In", "P", "In", "P", "In", "P", "In", "P", "In", "P", "In", "P", "In", "P", "In", "P", "In", "P", "In", "P", "In", "P", "In", "P", "In", "P", "In", "P", "In", "P", "In", "P", "In", "P", "In", "P", "In", "P", "In", "P", "In", "P", "In", "P", "In", "P", "In", "P", "In", "P", "In", "P"], "positions_A": [[0.016, 11.763, 1.067], [0.029, 1.435, 3.054], [2.081, 2.832, 3.083], [2.059, 4.361, 1.123], [0.0, 0.033, 5.088], [0.05, 1.404, 7.219], [1.908, 3.09, 7.2], [2.06, 4.358, 5.055], [0.001, 5.749, 1.253], [0.023, 7.415, 3.06], [2.06, 8.82, 3.038], [2.05, 10.37, 1.127], [0.174, 5.924, 4.977], [0.024, 7.411, 7.265], [2.079, 9.209, 7.197], [2.042, 10.359, 5.016], [4.156, 11.627, 1.202], [4.135, 1.426, 3.059], [6.242, 2.708, 2.919], [6.265, 4.359, 1.105], [4.162, 11.637, 4.942], [4.113, 1.421, 7.2], [6.417, 2.886, 7.367], [6.259, 4.372, 5.076], [4.16, 5.739, 1.198], [4.129, 7.41, 3.042], [6.249, 8.775, 3.085], [6.277, 10.356, 1.138], [3.985, 5.902, 4.972], [4.14, 7.424, 7.238], [6.244, 9.161, 7.196], [6.28, 10.355, 5.032], [0.016, 11.763, 9.292], [0.029, 1.435, 11.279], [2.081, 2.832, 11.307], [2.059, 4.361, 9.348], [0.0, 0.033, 13.313], [0.05, 1.404, 15.444], [1.908, 3.09, 15.425], [2.06, 4.358, 13.28], [0.001, 5.749, 9.477], [0.023, 7.415, 11.285], [2.06, 8.82, 11.262], [2.05, 10.37, 9.351], [0.174, 5.924, 13.201], [0.024, 7.411, 15.489], [2.079, 9.209, 15.421], [2.042, 10.359, 13.241], [4.156, 11.627, 9.426], [4.135, 1.426, 11.284], [6.242, 2.708, 11.144], [6.265, 4.359, 9.33], [4.162, 11.637, 13.166], [4.113, 1.421, 15.425], [6.417, 2.886, 15.592], [6.259, 4.372, 13.301], [4.16, 5.739, 9.423], [4.129, 7.41, 11.267], [6.249, 8.775, 11.309], [6.277, 10.356, 9.363], [3.985, 5.902, 13.197], [4.14, 7.424, 15.462], [6.244, 9.161, 15.421], [6.28, 10.355, 13.257], [0.0, 0.0, 17.49], [0.0, 1.471, 19.57], [2.081, 2.942, 19.57], [2.081, 4.414, 17.49], [0.0, 0.0, 21.651], [0.0, 1.471, 23.732], [2.081, 2.942, 23.732], [2.081, 4.414, 21.651], [0.0, 0.0, 25.812], [0.0, 1.471, 27.893], [2.081, 2.942, 27.893], [2.081, 4.414, 25.812], [0.0, 0.0, 29.974], [0.0, 1.471, 32.054], [2.081, 2.942, 32.054], [2.081, 4.414, 29.974], [0.0, 5.885, 17.49], [0.0, 7.356, 19.57], [2.081, 8.828, 19.57], [2.081, 10.299, 17.49], [0.0, 5.885, 21.651], [0.0, 7.356, 23.732], [2.081, 8.828, 23.732], [2.081, 10.299, 21.651], [0.0, 5.885, 25.812], [0.0, 7.356, 27.893], [2.081, 8.828, 27.893], [2.081, 10.299, 25.812], [0.0, 5.885, 29.974], [0.0, 7.356, 32.054], [2.081, 8.828, 32.054], [2.081, 10.299, 29.974], [4.161, 0.0, 17.49], [4.161, 1.471, 19.57], [6.242, 2.942, 19.57], [6.242, 4.414, 17.49], [4.161, 0.0, 21.651], [4.161, 1.471, 23.732], [6.242, 2.942, 23.732], [6.242, 4.414, 21.651], [4.161, 0.0, 25.812], [4.161, 1.471, 27.893], [6.242, 2.942, 27.893], [6.242, 4.414, 25.812], [4.161, 0.0, 29.974], [4.161, 1.471, 32.054], [6.242, 2.942, 32.054], [6.242, 4.414, 29.974], [4.161, 5.885, 17.49], [4.161, 7.356, 19.57], [6.242, 8.828, 19.57], [6.242, 10.299, 17.49], [4.161, 5.885, 21.651], [4.161, 7.356, 23.732], [6.242, 8.828, 23.732], [6.242, 10.299, 21.651], [4.161, 5.885, 25.812], [4.161, 7.356, 27.893], [6.242, 8.828, 27.893], [6.242, 10.299, 25.812], [4.161, 5.885, 29.974], [4.161, 7.356, 32.054], [6.242, 8.828, 32.054], [6.242, 10.299, 29.974]]}, "superlattice_after_relaxing": {"cell_A": [[8.323, 0.0, 0.0], [0.0, 11.77, 0.0], [0.0, 0.0, 33.094]], "symbols": ["Mg", "S", "Mg", "S", "Mg", "S", "Mg", "S", "Mg", "S", "Mg", "S", "Mg", "Te", "Mg", "S", "Mg", "S", "Mg", "S", "Mg", "Te", "Mg", "Te", "Mg", "S", "Mg", "S", "Mg", "Te", "Mg", "S", "Mg", "S", "Mg", "S", "Mg", "S", "Mg", "S", "Mg", "S", "Mg", "S", "Mg", "Te", "Mg", "S", "Mg", "S", "Mg", "S", "Mg", "Te", "Mg", "Te", "Mg", "S", "Mg", "S", "Mg", "Te", "Mg", "S", "In", "P", "In", "P", "In", "P", "In", "P", "In", "P", "In", "P", "In", "P", "In", "P", "In", "P", "In", "P", "In", "P", "In", "P", "In", "P", "In", "P", "In", "P", "In", "P", "In", "P", "In", "P", "In", "P", "In", "P", "In", "P", "In", "P", "In", "P", "In", "P", "In", "P", "In", "P", "In", "P", "In", "P", "In", "P", "In", "P", "In", "P", "In", "P"], "positions_A": [[0.011, 11.639, 1.083], [0.037, 1.374, 3.031], [2.083, 2.791, 3.033], [2.086, 4.383, 1.126], [0.001, 0.004, 5.067], [0.042, 1.373, 7.174], [1.915, 3.019, 7.134], [2.054, 4.304, 5.003], [0.003, 5.782, 1.078], [0.032, 7.378, 2.97], [2.071, 8.776, 3.034], [2.085, 10.263, 1.067], [0.175, 5.872, 4.871], [0.018, 7.366, 7.155], [2.087, 9.141, 7.124], [2.045, 10.336, 4.973], [4.158, 11.635, 1.02], [4.132, 1.372, 2.948], [6.248, 2.647, 2.816], [6.24, 4.382, 1.045], [4.166, 11.612, 4.851], [4.126, 1.375, 7.126], [6.417, 2.865, 7.284], [6.263, 4.316, 4.973], [4.16, 5.798, 1.095], [4.131, 7.378, 3.014], [6.255, 8.72, 3.082], [6.243, 10.252, 1.116], [3.982, 5.83, 4.906], [4.151, 7.368, 7.16], [6.244, 9.118, 7.124], [6.283, 10.331, 4.984], [0.024, 11.716, 9.219], [0.029, 1.386, 11.202], [2.072, 2.79, 11.192], [2.053, 4.323, 9.251], [-0.002, -0.022, 13.229], [0.044, 1.367, 15.344], [1.894, 3.042, 15.308], [2.053, 4.301, 13.158], [-0.002, 5.716, 9.363], [0.023, 7.361, 11.193], [2.061, 8.759, 11.183], [2.049, 10.31, 9.271], [0.171, 5.856, 13.096], [0.018, 7.411, 15.351], [2.086, 9.196, 15.322], [2.043, 10.317, 13.135], [4.15, 11.571, 9.351], [4.127, 1.383, 11.202], [6.241, 2.652, 11.071], [6.266, 4.313, 9.258], [4.158, 11.592, 13.081], [4.122, 1.412, 15.332], [6.434, 2.867, 15.555], [6.262, 4.309, 13.229], [4.16, 5.682, 9.336], [4.134, 7.352, 11.188], [6.26, 8.725, 11.206], [6.279, 10.314, 9.278], [3.983, 5.814, 13.096], [4.142, 7.402, 15.321], [6.237, 9.158, 15.293], [6.274, 10.32, 13.127], [0.012, 0.038, 17.623], [-0.005, 1.559, 19.648], [2.076, 3.02, 19.609], [2.049, 4.376, 17.457], [-0.001, 0.041, 21.708], [-0.0, 1.521, 23.792], [2.079, 3.001, 23.794], [2.082, 4.48, 21.711], [0.0, 0.061, 25.886], [0.001, 1.522, 27.978], [2.08, 3.001, 27.978], [2.079, 4.466, 25.889], [0.002, 0.075, 30.083], [-0.005, 1.464, 32.216], [2.08, 2.901, 32.07], [2.08, 4.474, 30.07], [0.003, 5.836, 17.717], [-0.005, 7.42, 19.68], [2.074, 8.881, 19.597], [2.068, 10.357, 17.53], [-0.0, 5.948, 21.758], [-0.0, 7.422, 23.828], [2.079, 8.891, 23.803], [2.083, 10.34, 21.705], [0.001, 5.942, 25.9], [0.001, 7.414, 27.977], [2.08, 8.889, 27.971], [2.079, 10.358, 25.889], [0.002, 5.96, 30.07], [-0.001, 7.34, 32.198], [2.081, 8.769, 32.044], [2.08, 10.358, 30.062], [4.156, -0.03, 17.754], [4.161, 1.564, 19.706], [6.242, 3.029, 19.666], [6.261, 4.39, 17.536], [4.158, 0.051, 21.752], [4.159, 1.528, 23.823], [6.242, 2.996, 23.811], [6.237, 4.487, 21.749], [4.16, 0.056, 25.899], [4.16, 1.526, 27.976], [6.243, 2.996, 27.963], [6.242, 4.47, 25.889], [4.16, 0.072, 30.068], [4.168, 1.471, 32.184], [6.245, 2.91, 32.013], [6.244, 4.484, 30.033], [4.148, 5.787, 17.652], [4.162, 7.407, 19.617], [6.245, 8.895, 19.571], [6.257, 10.368, 17.489], [4.159, 5.964, 21.727], [4.159, 7.421, 23.814], [6.241, 8.892, 23.797], [6.236, 10.34, 21.694], [4.16, 5.942, 25.891], [4.16, 7.413, 27.974], [6.243, 8.889, 27.976], [6.242, 10.357, 25.889], [4.16, 5.96, 30.072], [4.164, 7.342, 32.202], [6.244, 8.78, 32.065], [6.243, 10.36, 30.07]]}, "run_times": ["r²SCAN+rVV10 relaxation of a strained layer in VASP, 2 runs (4 to 32 atoms): 53 to 4,134 s each on 16 vCPUs (AMD EPYC, Intel Xeon).", "r²SCAN and HSE06 levels of a strained layer in VASP, 2 runs (4 to 32 atoms): 90 to 1,177 s each on 16 vCPUs (AMD EPYC, Intel Xeon).", "r²SCAN levels of a strained layer, without and with spin–orbit coupling, in VASP, 2 runs (4 to 32 atoms): 52 to 424 s each on 16 vCPUs (AMD EPYC, Intel Xeon).", "r²SCAN relaxation of the superlattice in VASP (128 atoms): 1,848 s on 60 vCPUs (AMD EPYC)."]}